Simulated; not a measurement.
{"formula": "W5P4", "space_group": "I4/m", "property": "optical response and colour of a metal", "method": {"name": "r²SCAN", "program": "dft", "known_error": "In our tests on 21 metals, its reflectance near 633 nm missed the measured one by 4 percentage points in the median, but by 19 to 28 in copper, TiN and AuAl₂, and in an earlier test by 38 in VN."}, "notes": ["The spectrum is that of independent particles, without local fields or spin–orbit coupling. The free electrons' damping isn't calculated, but taken as 0.1 eV. The transitions between bands are smeared by 0.1 eV, and their lifetimes, which would smooth peaks and dips, are left out.", "A reflectance is a flat surface's at normal incidence, and the colour is that of its mirror reflection in daylight. They and ε are means over polarisations. The film is free-standing and has that mean ε, and the sunlight is AM1.5G. The sphere is far smaller than the wavelength, and a value for a range is a mean over photon energy.", "The lowest plasmon is taken as the first energy at which ε₁ rises through zero with an ε₂ under 2, or under 5 if that zero is sharp. The strongest peak of energy loss can lie far higher. Over 8 eV ε₁ often grazes zero, so the plasmon can be many eV wide, and another zero could have counted. Its energy hasn't been tested against measurement."], "structure": {"cell": {"a": 9.373, "c": 3.21}, "sites": [["W", "2a", 0, 0, 0], ["W", "8h", 0.293, 0.3793, 0], ["P", "8h", 0.057, 0.2822, 0]], "relaxed_in": "r²SCAN", "starting_structure": "a guess, made by putting other elements into a known structure and scaling its cell"}, "values": {"unscreened_plasma_energy_of_free_electrons_eV": 3.88, "least_unscreened_plasma_energy_over_polarisations_eV": 2.69, "polarisation_of_plasmon_and_onset": "along c", "lowest_plasmon_eV": 23.31, "interband_onset_eV": null, "reflectance_percent": {"450 nm": 48, "550 nm": 50, "633 nm": 52, "650 nm": 51}, "permittivity_at_633_nm": {"ε1": 14, "ε2": 24}, "interband_ε2": {"0.5 eV": 27, "0.75 eV": 22, "1 eV": 19, "1.25 eV": 20, "1.5 eV": 18, "2 eV": 25, "3 eV": 16, "5 eV": 14}, "colour_CIELAB": {"L*": 76, "a*": 1, "b*": 3, "C*": 3}, "sunlight_absorbed_by_an_opaque_piece_percent": 49, "daylight_through_a_10_nm_film_percent": 20, "width_of_hyperbolic_range_eV": 0.0, "absorption_of_a_small_sphere_in_water_um2_per_um3": {"400 to 700 nm": 11, "700 to 1350 nm": 4.9}, "mean_interband_ε2_from_800_to_2500_nm": 21}, "ground_state": {"method": "r²SCAN", "program": "dft", "energy_above_hull_meV_per_atom": 20, "magnetic_order": "none"}, "notes_on_the_results": {"notes": ["The free electrons' plasma energy is 3.88 eV (2.7 across c and 5.5 along c). The plasmon is given for light polarised along c, where the crystal conducts best. That polarisation's ε₁ first rises through zero at 1.21 eV, but with an ε₂ of 12 that is too damped to count as a plasmon. The lowest zero that is sharp, or has little loss, is the plasmon at 23.31 eV.", "Up to 8 eV, the mean ε₂ of the transitions between bands has local peaks of 25 at 2.0 eV and 18 at 3.8 eV. For light polarised along c, the ε₂ of the transitions between bands is already over 1 at 0.3 eV, the lowest energy that is looked at, so no onset is given. A clear window, in which it stays under 1 just above the plasmon, is looked for only where the plasmon lies under 5 eV.", "At 633 nm, depending on the polarisation, it reflects 53% across c and 49% along c, a contrast of 4 points.", "The absorption of a small sphere of it in water has no strong, clear peak between 0.5 and 5 eV, but rises to 33 μm² per μm³ by 5 eV. The sphere's plasmon needs ε₁ near −3.5 and a small ε₂.", "From 0.42 eV to 1.20 eV, ε₁ is negative for one polarisation and positive for another, and that is the widest of several such stretches. But to count as hyperbolic it has to be larger in size than ε₂ in both, and no such range is 0.05 eV wide. Within that stretch it comes nearest at 1.01 eV, where ε is 17 + 24i across c and −9.7 + 13i along c."]}, "run_times": {"this_property": ["r²SCAN single point with independent-particle optics (9 atoms, 648 k-points, 115 bands, k·p interpolation between the k-points): 99 s on 4 vCPUs (AMD EPYC)."]}}